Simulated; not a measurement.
{"formula": "CaAu10Al2", "space_group": "Fmmm", "property": "plasma frequency and Fermi velocity", "method": {"name": "r²SCAN", "program": "The DFT code and BoltzTraP2 26.3.1", "known_error": "In our tests on 28 metals, its plasma frequencies missed the measured ones by 13% in the median and were mostly too high, most of all in the magnets Fe and FeSn, at 1.7 and 2.6 times the measured."}, "notes": ["BoltzTraP2 interpolated the bands from 2835 irreducible k-points. The sums over the Fermi surface are at 300 K, without spin–orbit coupling. The plasma frequency is Drude's, unscreened. All electrons are taken to have one mean free path λ, which isn't calculated. Correlations that make electrons heavier are left out."], "values": {"plasma_frequency_eV": 4.96, "rms_fermi_velocity_1e5_m_per_s": 7.83, "resistivity_times_mean_free_path_1e-16_ohm_m2": 16.9, "lowest_plasma_frequency_eV": 4.6, "highest_plasma_frequency_eV": 5.2, "resistivity_times_mean_free_path_along_best_axis_1e-16_ohm_m2": 15.1, "resistivity_times_mean_free_path_along_worst_axis_1e-16_ohm_m2": 19.3}, "structure": {"cell": {"a": 5.581, "b": 12.331, "c": 14.196}, "sites": [["Ca", "4a", 0, 0, 0], ["Au", "8e", 0.25, 0.25, 0], ["Au", "16m", 0, 0.1147, 0.3735], ["Au", "16m", 0, 0.154, 0.1644], ["Al", "8d", 0.25, 0, 0.25]], "relaxed_in": "r²SCAN", "starting_structure": "a calculated one from the Alexandria database"}, "ground_state": {"method": "r²SCAN", "program": "dft", "energy_above_hull_meV_per_atom": 11, "magnetic_order": "none"}, "notes_on_the_results": {"notes": ["The plasma frequency is 5.20 eV along a, 5.08 along b and 4.60 along c, with a root mean square of 4.96. On their own k-mesh, these sums have 0.29 states per eV and atom at the Fermi level.", "The resistivity times λ is 15.1 × 10⁻¹⁶ Ω m² along a, 16.6 along b and 19.3 along c, with a harmonic mean of 16.9."]}, "run_times": {"this_property": ["r²SCAN single point with band energies, 13 runs (13 atoms, 240 k-points): from 17 s (bands at 69 k-points) to 47 s (bands at 320 k-points) on 16 vCPUs (AMD EPYC), summing to 6.9 min.", "BoltzTraP2, band interpolation and Boltzmann transport, 5 runs (13 atoms, 6 bands): from 7 s (69 irreducible k-points) to 48 s (2,835 irreducible k-points) on 4 vCPUs (Intel Xeon), summing to 87 s.", "Together these used 1.9 vCPU-hours."]}}